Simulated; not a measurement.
{"material": "amorphous Si₅₀La₃₁Zr₁₉ oxynitride with 39% N", "nominal_atomic_percent": {"La": 12.19, "N": 23.67, "O": 37.02, "Si": 19.65, "Zr": 7.47}, "how_its_cells_were_made": "The learned potential PET-MAD-S 1.6 cooled 6 melts of about 100 atoms (starting temperature 3700 to 4200 K) at 81 to 93 K/ps, with its pressure corrected to DFT's, to 45% of their starting temperature, and then to 300 K in a few ps. VASP, in r²SCAN+rVV10 without spin, then relaxed each glass's atoms and volume at 0 K. Springs kept the hot anions from pairing. So fast a quench leaves more disorder than a real glass has, and the composition may really crystallise or unmix.", "cell": "Number 1 of 6. One cell's values scatter about the glass's.", "atoms_in_the_cell": {"La": 12, "N": 24, "O": 38, "Si": 20, "Zr": 8}, "structure": {"method": "A learned potential's quench, last relaxed in r²SCAN+rVV10 by our DFT code.", "cubic_cell_side_angstrom": 11.134, "positions_angstrom": {"La": [[10.88, 5.63, 1.26], [7.95, 8.63, 10.76], [4.21, 3.08, 1.58], [3.79, 3.05, 5.46], [6.1, 10.32, 4.2], [8.73, 1.16, 1.74], [0.27, 11.05, 10.15], [4.74, 8.11, 7.92], [10.13, 11.01, 5.07], [10.86, 3.77, 6.75], [8.51, 7.17, 6.66], [2.94, 8.06, 2.12]], "N": [[2.33, 7.46, 7.08], [6.64, 3.17, 5.69], [6.96, 6.28, 11.1], [2.32, 10.34, 0.78], [10.09, 2.28, 9.35], [9.4, 7.81, 1.38], [5.86, 0.65, 6.31], [7.08, 6.04, 4.75], [7.73, 3.49, 3.51], [9.28, 3.68, 0.68], [2.57, 9.11, 9.26], [2.29, 4.36, 0.3], [7.51, 1.67, 8.22], [1.66, 4.39, 5.41], [5.16, 2.92, 8.04], [3.23, 1.25, 7.13], [0.52, 1.86, 0.55], [10.8, 4.8, 9.8], [8.85, 6.77, 9.24], [2.98, 6.29, 9.32], [9.89, 1.59, 6.62], [10.07, 7.72, 4.67], [1.24, 6.26, 3.44], [3.49, 10.22, 3.38]], "O": [[2.33, 1.47, 2.53], [1.9, 8.4, 4.58], [5.24, 2.04, 3.67], [0.38, 7.49, 9.26], [5.64, 5.0, 1.87], [1.63, 6.97, 0.53], [3.16, 4.18, 3.33], [9.21, 10.89, 8.65], [2.14, 1.21, 9.51], [7.06, 8.79, 8.57], [1.32, 10.89, 5.13], [7.67, 0.93, 4.01], [2.7, 3.48, 8.65], [6.26, 5.95, 8.45], [8.99, 5.63, 2.67], [3.77, 9.97, 5.95], [5.89, 8.11, 5.89], [10.55, 6.07, 7.35], [0.45, 8.8, 2.6], [9.98, 10.32, 0.68], [4.25, 6.94, 4.17], [4.96, 10.44, 8.26], [6.5, 8.11, 3.35], [5.1, 4.4, 10.49], [10.73, 1.22, 3.04], [4.16, 5.3, 6.52], [0.67, 3.59, 2.78], [4.12, 6.56, 0.54], [4.56, 0.56, 1.35], [7.96, 4.16, 9.52], [8.1, 9.81, 6.07], [6.79, 0.45, 10.66], [6.91, 10.51, 1.84], [5.2, 9.57, 11.1], [8.94, 4.7, 5.89], [4.41, 1.58, 10.0], [9.17, 9.83, 3.09], [6.67, 2.7, 0.83]], "Si": [[7.65, 4.45, 4.97], [1.62, 4.58, 3.72], [7.5, 5.79, 9.55], [2.55, 9.97, 4.79], [10.12, 9.24, 1.91], [5.82, 7.15, 4.56], [9.26, 1.39, 8.15], [1.95, 7.61, 8.72], [2.68, 5.95, 10.96], [6.37, 2.18, 7.04], [6.77, 2.28, 4.19], [0.44, 7.72, 3.94], [9.5, 3.67, 10.14], [5.87, 10.87, 0.69], [5.47, 5.66, 0.4], [3.05, 0.03, 2.04], [3.47, 2.0, 8.62], [10.46, 6.26, 8.95], [4.35, 0.06, 6.91], [0.75, 2.0, 2.2]], "Zr": [[4.38, 4.85, 8.44], [6.34, 2.38, 9.95], [7.29, 10.55, 7.68], [1.21, 3.15, 10.25], [8.53, 7.46, 3.29], [7.69, 4.43, 1.7], [3.47, 10.52, 10.22], [2.66, 6.38, 5.53]]}}, "density": {"method": "The volume that VASP's r²SCAN+rVV10 gave after the learned potential's quench.", "known_error": "It was 4% from the measured density (root mean square) in 45 oxide glasses and dense films.", "g_per_cm3": 4.7}, "thermal_conductivity": {"method": "Calculated by the harmonic theory of Allen and Feldman, in r²SCAN+rVV10 without spin, by our plane-wave PAW DFT code. That relaxed the cell's atoms again at its volume, to 0.003 eV/Å, and found its force constants by perturbation theory, at 500 eV and Γ. They were interpolated to 4×4×4 wavevectors, with the long-ranged forces of the Born charges. A mode's diffusivity sums its couplings to the others by the heat flux, and we gave that sum's delta function a Gaussian's standard deviation of 1.2 meV, which is four spacings of the lower half of the modes. The modes have Bose–Einstein statistics, and the structure is frozen at every temperature. Anharmonicity, the long free paths of sound waves, any electrons' heat and a film's interfaces are left out.", "known_error": "It usually reads low, and it failed its check on films. For about 55 bulk oxide glasses at room temperature, it gave a median 0.8 of the measured value, and 0.65 to 1.1 for eight in ten. About a quarter of those were measured as diffusivities, which we multiplied by our own heat capacities. For 19 oxide and nitride films the median was 0.8 too, but that range was 0.5 to 1.6, and it predicted the changes between one laboratory's films no better than assuming none. In–Zn and In–Ga–Zn oxides read 0.45 to 0.75, and no oxide of Hf or Zr could be checked. Other temperatures are nearly unchecked, and the cold values can be much lower still, as Si₃N₄'s was at 100 K.", "at_300_k_w_per_m_k": 0.691, "along_x_y_and_z_at_300_k_w_per_m_k": [0.692, 0.707, 0.673], "by_temperature_w_per_m_k": {"100 K": 0.342, "150 K": 0.475, "200 K": 0.571, "250 K": 0.64, "300 K": 0.691, "400 K": 0.758, "500 K": 0.798, "600 K": 0.823}}, "dielectric_response": {"method": "Perturbation theory in r²SCAN+rVV10 by our DFT code, on a shifted 2×2×2 mesh, with the ions' part from the harmonic modes at Γ. One soft mode can dominate that part in a cell.", "known_error": "These weren't themselves checked against measurements. In 356 oxide cells both constants were a median 2% above those of a method in VASP, whose static constant erred by about 25% against measured oxides. That one was 1.6 to 1.8 times too high for five of nine films with much La or Zr, and only 0.4 to 0.6 of the four highest measured constants, those of Nb₂O₅, SrTa₂O₆, LaLuO₃ and a bismuth borate.", "electronic_dielectric_constant": 4.26, "static_dielectric_constant": 17.6, "mean_born_charges_e": {"La": 4.14, "N": -2.7, "O": -2.26, "Si": 3.24, "Zr": 4.5}}, "run_times": ["r²SCAN+rVV10 relaxation, perturbation theory with a field and Allen–Feldman sums in our DFT code (102 atoms): 518 s on 16 vCPUs (AMD EPYC)."]}